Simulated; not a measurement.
{"fragment": "Al(CH3)3Br", "formula": "AlC3H9Br", "face": "γ-TiAl(110)", "about": "Part of a network of reactions for the thermal atomic layer deposition of TiAl on itself. The slab was cut from the crystal at rev-vdW-DF2's lattice (a = 2.808, c = 4.064 Å), and is 8.4 Å thick, with its lowest 57% of atoms held and Al outermost. Its indices are those of the usual four-atom cell, whose a is √2 times that one. In rev-vdW-DF2 it had the lowest surface energy, by only 1 to 3%, of 8 endings of 5 low-index faces that aren't polar, each in its smallest cell, at chemical potentials midway between those of the film's equilibria with its two neighbouring solids. In rev-vdW-DF2's tests of this slab with Cl, CO and an adatom, a finer k-mesh than the energies' moved an energy of adsorption by up to 0.02 eV (1.3%), a wider cell (where the site was the same) by 0.02 eV (1.4%), and more held layers by 0.09 eV (6.0%), where the percentages are of those energies' mean size. The film is taken to be this form of the crystal, though it may grow in another, or be amorphous. The clean slab has no moment in rev-vdW-DF2, but r²SCAN+rVV10 has a magnetic state that is 5 meV an atom lower, which isn't used.", "method": "Plane-wave PAW DFT. rev-vdW-DF2 made the structures and vibrations, from starts that learned potentials proposed, and r²SCAN+rVV10, optB88-vdW and RPBE are single points on those structures. optB88-vdW is close kin to rev-vdW-DF2, so their agreement shows little, and RPBE has no dispersion, so it binds large fragments too weakly. A star marks what is adsorbed. Each fragment is alone in its cell on a clean face, where a film that grows is crowded and rough. Energies are electronic, with no zero-point energy unless they say so. The slab is Al48Ti36, with its lowest 48 atoms held, in a cell of 1.37 nm² by 27.5 Å, with a dipole correction. Its k-mesh is 2×2 shifted for structures and 3×3 for energies, which are extrapolated from a Gaussian smearing of 0.2 eV. Each energy had a search for lower electronic states. rev-vdW-DF2's also tested for a magnet, and the other methods have spin only where it found one. Free molecules and solids were relaxed in rev-vdW-DF2 too, in cells and meshes of their own, and each method has one cutoff for them and the slab. Atoms count as bonded within 1.22 times the sum of their covalent radii plus 0.1 Å, and hollows of different stacking aren't told apart. Wavenumbers are with the slab held still, so by the reduced mass the stretch of a bond to one of its atoms is too low, by up to about half where that atom is much the lighter.", "search": "The learned potential PET-MAD relaxed 112 starts, which were made by docking it at random sites. It then tried 96 changes to the lowest. Another learned potential relaxed 144 more starts. DFT relaxed 5 of the proposed structures.", "known_errors": ["Against 9 binding energies of H, O and small molecules on Ru, Rh and Ir, derived from measurements, the mean absolute error was 0.33 eV (29% of the mean size) in rev-vdW-DF2, 0.49 (43%) in r²SCAN+rVV10, 0.33 (29%) in optB88-vdW and 0.29 (25%) in RPBE. In rev-vdW-DF2, all of them were too strong. RPBE's error is mostly that of NH₃ and two alkanes, which it binds too weakly or not at all. In rev-vdW-DF2, 7 differences between them of over 0.2 eV (0.61 on average) were 25% off, and 100% had the right sign. So rev-vdW-DF2 missed our pass mark (0.2 eV and 25%, with differences under 50% off and 85% right in sign). Trends between faces are barely tested. No measured case had a halogen, a precursor or a large ligand, or was on Mo or a compound.", "In all 26 whole reactions that were checked against tabulated enthalpies (of metal halides, carbonyls and RuO₄), all four methods put the way from the gaseous precursor to the film too far uphill, by a mean 1.6 to 1.9 eV a molecule (47% to 57% of the mean size). Their spread doesn't show this error, and how it's shared among the steps is unknown.", "A random 75 early fragments were searched again, about three times as hard and from another seed. In rev-vdW-DF2 that found a state over 0.1 eV lower (3% of a mean formation energy) in 6 of them, by at most 0.8 eV. The larger ones among them had had about 50 to 65 starts on PET-MAD, where later ones have 112."], "first_starts_that_became_something_else_on_PET-MAD": {"Al(CH3)3* + Br*": 46, "Al(CH3)2* + CH3* + Br*": 2, "Al(CH3)2Br* + CH3*": 2, "Al(CH3)Br* + 2 CH3*": 1}, "formation_energy_eV": {"reaction": "Al(solid) + HBr(g) + 3 CH4(g) → Al(CH3)3Br* + 2 H2(g)", "rev-vdW-DF2": -0.13, "r²SCAN+rVV10": -0.08, "optB88-vdW": -0.48, "RPBE": 0.84, "range": "1.32 eV, 345% of their mean size (0.40 eV without RPBE)", "signs": "differ, but only by RPBE's"}, "in_rev-vdW-DF2": {"bonded": "Br to 1 Al; C to 1 Al", "bonds_to_the_slab_Å": {"Br2–Al(s)": [2.53], "C7–Al(s)": [2.46]}, "own_bonds_Å": {"Al1–Br2": 2.61, "Al1–C3": 1.97, "Al1–C7": 2.05, "Al1–C11": 1.96}, "bader_charge_e": -0.87, "bader_charges_e": {"Al1": 2.27, "Br2": -0.82, "C3": -0.71, "C7": -0.77, "C11": -0.71}, "work_function_eV": {"clean": 4.29, "with_it": 4.75}, "largest_move_of_a_slab_atom_Å": 0.21, "poses_and_their_eV_above_it_on_the_structures_mesh": [["Br to 1 Al; C to 1 Al", 0.0], ["Br to 1 Al; C to 1 Al", 0.03], ["Br to 1 Al", 0.06]], "structure_Å": "Al1 0.00 0.00 3.92; Br2 2.13 -0.93 2.72; C3 0.24 1.95 3.76; H4 0.29 2.28 2.71; H5 -0.61 2.50 4.22; H6 1.15 2.30 4.27; C7 -1.37 -0.67 2.55; H8 -2.30 -0.09 2.65; H9 -0.72 -0.35 1.71; H10 -1.50 -1.75 2.62; C11 0.06 -0.97 5.62; H12 -0.82 -0.72 6.24; H13 0.95 -0.71 6.21; H14 0.06 -2.06 5.48; Al(s) 2.00 -0.80 0.20; Al(s) -1.98 -0.82 0.17"}, "run_times": ["a search for a fragment's poses with the learned potential PET-MAD (98 atoms): 1,285 s on 16 vCPUs (Intel Xeon).", "relaxations with a learned potential, and not DFT (98 atoms): 35 s on one shared H100.", "rev-vdW-DF2 relaxation of a slab, 6 runs (84 to 98 atoms): 24 to 661 s each on 16 vCPUs (AMD EPYC, Intel Xeon).", "rev-vdW-DF2 single point on a slab, with a search for lower electronic states, 3 runs (84 to 98 atoms): 22 to 419 s each on 16 vCPUs (AMD EPYC).", "r²SCAN+rVV10 single point on a slab, with a search for lower electronic states, 2 runs (84 to 98 atoms): 122 to 190 s each on 16 vCPUs (AMD EPYC).", "optB88-vdW single point on a slab, with a search for lower electronic states, 2 runs (84 to 98 atoms): 37 to 79 s each on 16 vCPUs (AMD EPYC, Intel Xeon).", "RPBE single point on a slab, with a search for lower electronic states, 2 runs (84 to 98 atoms): 27 to 237 s each on 16 vCPUs (AMD EPYC, Intel Xeon).", "rev-vdW-DF2 force constants of an adsorbate by finite differences in the DFT code, 3 runs (98 atoms): 404 to 520 s each on 16 vCPUs (AMD EPYC)."]}